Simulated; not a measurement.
{"formula": "La2Rh5B4", "space_group": "Fmmm", "property": "electron–phonon coupling and superconductivity", "method": {"name": "Harmonic phonons and their coupling to the electrons by linear response in r²SCAN, without spin–orbit coupling, and then the isotropic Eliashberg equations, with an assumed μ* of 0.13, the conventional value (arXiv:cond-mat/9604124), which we take at the phonons' root mean square energy", "program": "dft", "known_error": "In our tests on 39 superconductors it gave 0.3 to 5.5 times the measured transition temperature, and typically 1.3 times, on 20 its λ was typically 1.5 times the value inferred from experiment, and a few metals that hardly superconduct, or don't, got transitions of up to 12 K."}, "notes": ["The mesh of phonons stands for a supercell 11 Å wide. The electrons' smearing of 0.4 eV, with which the phonons were calculated, can hide a weak charge-density wave. For the sums over the Fermi surface, the phonons and their coupling were interpolated onto a much denser mesh.", "The anisotropic transition temperature is from equations that let the gap vary over the Fermi surface, and follow the density of states away from the Fermi level.", "A transition temperature of zero means that none was found down to 0.1 K."], "caution": "Some of these results are doubtful; see the notes after them.", "values": {"electron_phonon_coupling_lambda": 0.35, "lambda_by_the_element_that_moves": {"La": 0.12, "Rh": 0.14, "B": 0.09}, "three_lowest_branches_share_of_lambda_percent": 17, "most_strongly_coupled_share_of_the_zone_that_gives_half_of_lambda_percent": 40, "superconducting_temperature_K": 0.0, "superconducting_temperature_at_other_mu_star_K": {"0.10": 0.32, "0.16": 0}, "superconducting_temperature_anisotropic_K": 0.21, "sommerfeld_coefficient_with_phonon_enhancement_mJ_per_K2_per_mol_of_formula_units": 12, "states_of_both_spins_at_fermi_level_per_eV_per_atom": 0.35, "plasma_energy_eV": 2.7, "root_mean_square_fermi_speed_1e6_m_per_s": 0.34, "coupling_weighted_logarithmic_mean_phonon_energy_meV": 21, "coupling_weighted_root_mean_square_phonon_energy_meV": 32, "lambda_times_mean_square_phonon_energy_meV2": 350, "phonon_energy_below_which_half_of_lambda_lies_meV": 16, "highest_phonon_energy_meV": 85}, "structure": {"cell": {"a": 5.52, "b": 10.048, "c": 11.31}, "sites": [["La", "8i", 0, 0, 0.3571], ["Rh", "4a", 0, 0, 0], ["Rh", "8e", 0.25, 0.25, 0], ["Rh", "8f", 0.25, 0.25, 0.25], ["B", "16m", 0, 0.1626, 0.1293]], "relaxed_in": "r²SCAN", "starting_structure": "a measured one from the Crystallography Open Database"}, "ground_state": {"method": "r²SCAN", "program": "dft", "energy_above_hull_meV_per_atom": 0, "magnetic_order": "none"}, "notes_on_the_results": {"notes": ["With an eighth of the points on the mesh for the Fermi surface, λ comes out within 1%. The full mesh's density of states is within 3% of the converged one. The phonons' own mesh wasn't refined.", "A run warned that the anisotropic equations gave gaps of both signs. An assumed μ* can then stand for too little repulsion, so their transition temperature may be too high."]}, "run_times": {"this_property": ["r²SCAN single point, 2 runs (11 atoms): 6 s (4×4×4 k-mesh) and 20 s (640 k-points) on 4 vCPUs (AMD EPYC).", "r²SCAN relaxation (11 atoms, 256 k-points, 2 steps): 7 s on 16 vCPUs (AMD EPYC).", "r²SCAN DFPT electron–phonon coupling with its ground state, Boltzmann resistivity and Eliashberg equations (11 atoms, 6×6×6 k-mesh, 2×2×2 q-mesh, 16×16×16 fine k- and q-mesh): 22 min on 60 vCPUs (Intel Xeon).", "Together these used 22 vCPU-hours."]}}